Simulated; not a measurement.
{"formula": "Cu3NbSe2S2", "space_group": "Cmm2", "property": "Bader charges", "method": {"name": "r²SCAN, with Bader's analysis of the density", "program": "our DFT code", "known_error": "In our tests on over 100 crystals, our DFT code's and VASP's mean charges of an element differed by 0.01 e in the median, and by about 0.3 e at most, in perchlorates, where our DFT code's match a calculation with all the electrons."}, "notes": ["A Bader charge is not an oxidation state: in a salt it's usually smaller, and in an alloy it also counts how the atoms share the space.", "Our own script averages the atoms' charges, and gives any maximum of the density on a bond between two like atoms of a non-metal or metalloid to those atoms.", "The remaining notes are on the crystal's structure and ground state.", "r²SCAN puts Cu's and Ag's filled d levels too high, so such a compound's gap is typically 0.6 to 1.1 eV too narrow, and can close."], "structure": {"cell": {"a": 7.763, "b": 8.004, "c": 5.568}, "sites": [["Cu", "2a", 0, 0, 0], ["Cu", "4c", 0.25, 0.25, 0.4815], ["Nb", "2a", 0, 0, 0.4952], ["Se", "4d", 0.2585, 0, 0.7445], ["S", "4e", 0, 0.2344, 0.2519]], "relaxed_in": "r²SCAN", "starting_structure": "a calculated one from the Materials Project"}, "values": {"mean_charges_e": {"Cu": 0.42, "Nb": 1.63, "Se": -0.65, "S": -0.8}, "mean_basin_volumes_Å3": {"Cu": 14.6, "Nb": 13.3, "Se": 30.8, "S": 27.2}}, "ground_state": {"method": "r²SCAN", "program": "our DFT code", "energy_above_hull_meV_per_atom": 0, "magnetic_order": "none"}, "run_times": {"this_property": ["Our DFT code, r²SCAN single point with Bader charges (8 atoms, 240 k-points): 24 s on 4 vCPUs (AMD EPYC)."]}}